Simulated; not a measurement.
{"formula": "MgZnMoO4", "space_group": "Imma", "property": "lattice thermal conductivity", "of": {"temperature_K": 300}, "method": {"name": "harmonic phonons by finite displacements in r²SCAN+U", "program": "Our DFT code for the forces and phonopy 4.13 for the interpolation, with our own scripts for the force constants and sums", "known_error": "In our tests of r²SCAN, 11 of 136 crystals with a measured structure had an imaginary mode, and in 7 crystals whose lowest mode was at 20i to 73i cm⁻¹, VASP's lay within 9 cm⁻¹ of it."}, "notes": ["Wavevectors q are in the reciprocal axes of the conventional cell.", "The remaining notes are on the crystal's structure and ground state.", "The gap in r²SCAN+U may be too narrow, but a U on Mo or W can also open a gap in a crystal that is really a metal.", "r²SCAN+U can choose the wrong magnetic order, or give one to a crystal that really has none."], "caution": "Some of these results are doubtful; see the notes after them.", "values": {"conductivity_W_per_m_K": null}, "structure": {"cell": {"a": 6.059, "b": 5.993, "c": 8.604}, "sites": [["Mg", "4c", 0.25, 0.25, 0.25], ["Zn", "4e", 0, 0.25, 0.6335], ["Mo", "4a", 0, 0, 0], ["O", "8h", 0, 0.0143, 0.2307], ["O", "8i", 0.2393, 0.25, 0.0073]], "relaxed_in": "r²SCAN+U (U = 2.7 eV on Mo)", "starting_structure": "a calculated one from the Alexandria database"}, "ground_state": {"method": "r²SCAN+U", "program": "our DFT code", "energy_above_hull_meV_per_atom": 17, "magnetic_order": "antiferromagnetic"}, "notes_on_the_results": {"notes": ["No conductivity was calculated, since the Boltzmann equation needs every phonon to be real.", "There are imaginary modes at 4 of the 5 wavevectors that were calculated. The lowest calculated mode is 423i cm⁻¹ at the zone-boundary point q = (0, 0, 1). It has 100% of its kinetic energy on O, and moves the atoms mostly along b. O moves furthest. So the crystal, as calculated, would distort at 0 K.", "In a magnet with a gap, an imaginary mode of over half the spectrum's highest frequency may mean that the electrons' calculated state is itself unstable, or nearly so, to another order of charges or orbitals. Its size may then be far off, and it needn't show that the real crystal distorts.", "The remaining notes are on the crystal's structure and ground state.", "A U works against bonds between atoms of Mo or W, and favours moments in their place. In this crystal, atoms of Mo or W have moments, and their polyhedra share edges or faces. Not all such neighbours really bond. But if these do, their moments, their couplings and the gap may be false, and a form with shorter bonds may be more stable. An oxide may also seem much more stable than it is: of 36 with such moments, the U lowered the energy above the hull in 28, and by over 100 meV per atom in 11."]}, "run_times": {"this_property": ["Our DFT code, r²SCAN+U single point, 65 runs (spin-polarised): from 17 s (14 atoms, 6×6×6 k-mesh) to 89 s (28 atoms, 108 k-points) on 16 vCPUs, summing to 65 min.", "Our DFT code, PBEsol+U single point, 4 runs (14 atoms, spin-polarised): from 6 s (45 k-points, light settings) to 11 s (4×4×4 k-mesh) on 4 vCPUs (AMD EPYC), summing to 31 s.", "Our DFT code, PBEsol+U single point (14 atoms, 288 k-points, spin-polarised): 11 s on 16 vCPUs (AMD EPYC).", "Our DFT code, PBEsol+U search for the lowest filling of the orbitals, 2 runs (14 atoms, 16 k-points, spin-polarised, light settings): 4 to 27 s each on 4 vCPUs (AMD EPYC).", "Our DFT code, PBEsol+U relaxation (14 atoms, 4×4×4 k-mesh, spin-polarised, 6 steps): 9 s on 16 vCPUs (AMD EPYC).", "Our DFT code, PBEsol+U single point with band energies, 2 runs (14 atoms, 288 k-points, spin-polarised): 13 s (bands at 29 k-points) and 18 s (bands at 134 k-points) on 16 vCPUs (AMD EPYC).", "Our DFT code, PBEsol+U DFPT permittivity and Born charges with their ground state (14 atoms, 5×5×5 k-mesh, further k-points of its own for the field's response, spin-polarised): 64 s on 16 vCPUs (AMD EPYC).", "phonopy, phonon spectrum and thermal properties from given force constants (14 atoms): 6 s on 4 vCPUs (AMD EPYC).", "phonopy, phonon density of states from given force constants (14 atoms): 3 s on 4 vCPUs (AMD EPYC).", "Together these used 18 vCPU-hours."]}}